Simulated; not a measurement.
{"formula": "AgPF6", "space_group": "R-3", "property": "phonon spectrum", "method": {"name": "harmonic phonons by finite displacements in r²SCAN", "program": "Our DFT code for the forces and phonopy 4.13 for the interpolation, with our own scripts for the force constants and sums", "known_error": "In our tests of r²SCAN, 11 of 136 crystals with a measured structure had an imaginary mode, and in 7 crystals whose lowest mode was at 20i to 73i cm⁻¹, VASP's lay within 9 cm⁻¹ of it."}, "notes": ["The LO–TO splitting is from Born charges and ε∞ found by perturbation theory in our DFT code with r²SCAN.", "The optical frequencies at Γ are without the shift of the longitudinal modes.", "The zone's boundary is listed only where a wave doubles the cell.", "A negative frequency is an imaginary one.", "Wavevectors q are in the reciprocal axes of the conventional cell.", "The remaining notes are on the crystal's structure and ground state.", "r²SCAN puts Cu's and Ag's filled d levels too high, so such a compound's gap is typically 1 to 2 eV too narrow, and can close."], "caution": "Some of these results are doubtful; see the notes after them.", "structure": {"cell": {"a": 5.048, "c": 13.961}, "sites": [["Ag", "3a", 0, 0, 0], ["P", "3b", 0, 0, 0.5], ["F", "18f", 0.0516, 0.2838, 0.4332]], "relaxed_in": "r²SCAN", "starting_structure": "a calculated one from the Alexandria database"}, "values": {"has_imaginary_modes": null, "highest_frequency_cm-1": 912, "optical_frequencies_at_gamma_cm-1": [75, 75, 85, 93, 93, 124, 304, 304, 321, 460, 466, 466, 539, 545, 545, 546, 546, 728, 782, 782, 800], "highest_longitudinal_frequency_at_gamma_cm-1": 911, "frequencies_at_zone_boundary_cm-1": {"q = (1/2, 0, 1/2)": [13, 27, 45, 63, 74, 95, 100, 105, 138, 303, 311, 315, 456, 466, 470, 538, 547, 550, 556, 559, 726, 789, 791, 875], "q = (0, 1/2, 1)": [21, 38, 42, 56, 69, 101, 102, 106, 114, 307, 309, 318, 455, 464, 470, 540, 545, 549, 555, 570, 724, 799, 803, 846], "q = (0, 0, 3/2)": [23, 23, 35, 52, 52, 93, 93, 108, 142, 305, 305, 326, 459, 467, 467, 543, 543, 546, 546, 548, 726, 788, 788, 912]}, "dispersion_cm-1": {"(ζ, 0, 0)": {"ζ = 0": [0, 0, 0, 75, 75, 85, 93, 122, 124, 304, 305, 321, 460, 466, 466, 539, 545, 545, 546, 558, 728, 782, 800, 884], "ζ = 3/8*": [10, 26, 43, 60, 71, 95, 100, 108, 133, 304, 310, 316, 457, 465, 470, 537, 544, 552, 554, 558, 726, 792, 793, 871], "ζ = 3/4*": [-13, 34, 38, 66, 72, 91, 97, 105, 132, 304, 308, 321, 456, 467, 468, 540, 547, 548, 552, 556, 725, 787, 813, 869], "ζ = 9/8*": [19, 30, 38, 53, 64, 92, 98, 104, 136, 304, 306, 324, 458, 467, 468, 542, 544, 546, 548, 553, 726, 790, 792, 897], "ζ = 3/2": [21, 38, 42, 56, 69, 101, 102, 106, 114, 307, 309, 318, 455, 464, 470, 540, 545, 549, 555, 570, 724, 799, 803, 846]}, "(ζ, ζ, 0)": {"ζ = 0": [0, 0, 0, 75, 75, 85, 93, 122, 124, 304, 305, 321, 460, 466, 466, 539, 545, 545, 546, 558, 728, 782, 800, 884], "ζ = 1/6*": [14, 34, 38, 54, 70, 94, 101, 106, 134, 304, 308, 317, 458, 467, 468, 537, 542, 550, 553, 560, 727, 790, 796, 874], "ζ = 1/4*": [-10, 29, 39, 67, 74, 93, 101, 107, 131, 305, 310, 315, 457, 467, 468, 537, 543, 550, 555, 563, 726, 789, 807, 859], "ζ = 7/24*": [-16, 29, 41, 73, 76, 91, 99, 109, 128, 305, 310, 315, 456, 467, 468, 538, 545, 548, 557, 565, 725, 790, 814, 848], "ζ = 1/3*": [-12, 31, 41, 74, 77, 92, 95, 110, 126, 306, 310, 315, 456, 467, 468, 538, 545, 547, 557, 567, 725, 792, 822, 837], "ζ = 1/2": [21, 38, 42, 56, 69, 101, 102, 106, 114, 307, 309, 318, 455, 464, 470, 540, 545, 549, 555, 570, 724, 799, 803, 846]}, "(0, 0, ζ)": {"ζ = 0": [0, 0, 0, 75, 75, 93, 93, 120, 124, 304, 304, 323, 460, 466, 466, 545, 545, 546, 546, 549, 728, 782, 782, 911], "ζ = 3/8*": [15, 15, 26, 67, 67, 96, 96, 109, 133, 304, 304, 324, 460, 467, 467, 544, 544, 546, 546, 549, 728, 783, 783, 911], "ζ = 3/4*": [28, 28, 42, 52, 52, 98, 98, 101, 140, 304, 304, 324, 460, 467, 467, 543, 543, 547, 547, 548, 727, 785, 785, 912], "ζ = 9/8*": [29, 29, 40, 48, 48, 95, 95, 104, 142, 305, 305, 325, 459, 467, 467, 543, 543, 546, 546, 548, 726, 787, 787, 912], "ζ = 3/2": [23, 23, 35, 52, 52, 93, 93, 108, 142, 305, 305, 326, 459, 467, 467, 543, 543, 546, 546, 548, 726, 788, 788, 912]}}, "density_of_states": {"bin_width_cm-1": 50, "percent_of_modes": [11, 15, 10, 0, 0, 0, 12, 0, 0, 12, 11, 9, 0, 0, 4, 5, 4, 3, 0], "percent_imaginary": 1.3}, "mean_frequency_cm-1": null, "zero_point_energy_meV_per_atom": null, "vibrational_entropy_J_per_K_mol_atoms": null, "isochoric_heat_capacity_J_per_K_mol_atoms": null}, "ground_state": {"method": "r²SCAN", "program": "our DFT code", "energy_above_hull_meV_per_atom": 0, "magnetic_order": "none"}, "notes_on_the_results": {"notes": ["The force constants are from frozen waves at 4 distinct wavevectors, on a superlattice that is at least 10 Å across. One more wave was calculated, where the interpolation was imaginary. 3 further waves were calculated apart, and the interpolation doesn't use them.", "It isn't settled whether any mode is imaginary. The lowest calculated mode is 6i cm⁻¹ at q = (1/2, −3/8, 1/8). That mode's stiffness is within the calculation's noise of zero. It has 55% of its kinetic energy on F and 42% on Ag. F moves furthest.", "The sums over the modes don't count as values, since they need every mode to be real, which is in doubt. With every imaginary mode, which is 1.3% of all, taken as a real one of the same size, the sums over the zone give a mean frequency of 371 cm⁻¹, a zero-point energy of 69.0 meV per atom, and at 298 K an entropy of 26.3 and a heat capacity of 18.3 J/(K·mol of atoms). The lowest gap in the spectrum runs from 142 to 303 cm⁻¹.", "The dispersion's lines are in the reciprocal axes of the conventional cell, and run from Γ up to the wave that doubles the primitive cell. A point with * is interpolated, which is least sure for the lowest branches, and can make a real mode imaginary. At ζ = 0 the longitudinal modes have their shift for that direction. A mode with * that lies below the lowest calculated one may be the interpolation's own error. Here the interpolation may well make the lowest modes too soft.", "The remaining notes are on the crystal's structure and ground state.", "Learned potentials relaxed some other structures of this formula and put them higher, and DFT didn't calculate them, so one may still be lower."]}, "run_times": {"this_property": ["Our DFT code, r²SCAN single point, 71 runs: from 7 s (8 atoms, 128 k-points) to 26 s (24 atoms, 36 k-points) on 4 vCPUs (AMD EPYC), summing to 21 min.", "Our DFT code, r²SCAN single point, 36 runs (64 atoms): from 11 s (12 k-points) to 31 s (18 k-points) on 16 vCPUs (AMD EPYC), summing to 14 min.", "Our DFT code, r²SCAN DFPT permittivity and Born charges with their ground state (8 atoms, 98 k-points, further k-points of its own for the field's response): 7 s on 16 vCPUs (AMD EPYC).", "phonopy, phonon spectrum and thermal properties from given force constants (8 atoms): 4 s on 4 vCPUs (AMD EPYC).", "phonopy, phonon density of states from given force constants (8 atoms): 3 s on 4 vCPUs (AMD EPYC).", "phonopy, phonon dispersion from given force constants (8 atoms): 2 s on 4 vCPUs (AMD EPYC).", "Together these used 5.2 vCPU-hours."]}}